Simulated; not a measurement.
{"formula": "SrZn2Ti2O7", "space_group": "Imm2", "property": "electronic permittivity and Born charges", "method": {"name": "HSE06 perturbation theory, with the ions held, on the structure from r²SCAN", "program": "dft", "known_error": "In our tests of HSE06 on 19 crystals without moments, the electronic permittivity was typically 2% from the measured one, and at worst 35% too low."}, "notes": ["The indices and the reflectance, at normal incidence, hold well below the gap and above the vibrations, and the polarisability is by Clausius and Mossotti's relation. A single permittivity is a mean over directions, and the single index and the reflectance follow from the mean electronic permittivity. The principal indices are listed lowest first, and the birefringence is their spread.", "Tensors have x along a and y in the plane of a and b, and a Born tensor is that of the atom at its site's listed position, with a row for each direction of the field. An element's sites are numbered in the structure's order.", "The structure's stability wasn't tested in HSE06.", "The remaining notes are on the crystal's structure and ground state.", "The gap in r²SCAN is typically 20 to 30% too narrow, by our tests."], "structure": {"cell": {"a": 3.667, "b": 16.133, "c": 4.933}, "sites": [["Sr", "2a", 0, 0, 0], ["Zn", "4d", 0, 0.2736, 0.4591], ["Ti", "4d", 0, 0.3876, 0.9656], ["O", "2b", 0, 0.5, 0.8488], ["O", "4d", 0, 0.1179, 0.3637], ["O", "4d", 0, 0.2668, 0.8646], ["O", "4d", 0, 0.3928, 0.3286]], "relaxed_in": "r²SCAN", "starting_structure": "a calculated one from the Alexandria database"}, "values": {"electronic_permittivity": 4.14, "refractive_index": 2.04, "principal_refractive_indices": [1.961, 2.019, 2.123], "birefringence": 0.162, "reflectance_below_the_gap": 0.116, "electronic_polarisability_Å3_per_formula_unit": 17.8, "electronic_permittivity_tensor": [[4.51, 0, 0], [0, 4.08, 0], [0, 0, 3.85]], "born_charges_e": [{"site": "Sr", "mean": 2.54, "tensor": [[2.43, 0, 0], [0, 2.37, 0], [0, 0, 2.82]]}, {"site": "Zn", "mean": 2.27, "tensor": [[2.27, 0, 0], [0, 2.3, 0.2], [0, -0.33, 2.25]]}, {"site": "Ti", "mean": 5.0, "tensor": [[6.33, 0, 0], [0, 4.97, -0.55], [0, 0.15, 3.71]]}, {"site": "O1", "mean": -2.69, "tensor": [[-1.86, 0, 0], [0, -4.58, 0], [0, 0, -1.64]]}, {"site": "O2", "mean": -2.82, "tensor": [[-5.32, 0, 0], [0, -1.78, -0.15], [0, -0.06, -1.35]]}, {"site": "O3", "mean": -2.29, "tensor": [[-2.27, 0, 0], [0, -2.59, -0.38], [0, -0.41, -2.0]]}, {"site": "O4", "mean": -2.09, "tensor": [[-1.29, 0, 0], [0, -1.8, 0.25], [0, -0.01, -3.19]]}]}, "ground_state": {"method": "r²SCAN", "program": "dft", "energy_above_hull_meV_per_atom": 56, "magnetic_order": "none"}, "run_times": {"this_property": ["HSE06 single point (12 atoms, 15 k-points): 9 s on 16 vCPUs (Intel Xeon).", "HSE06 DFPT permittivity and Born charges with their ground state (12 atoms, 15 k-points, further k-points of its own for the field's response): 32 s on 16 vCPUs (Intel Xeon).", "Together these used 11 vCPU-minutes."]}}